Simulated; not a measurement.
{"formula": "Tl3PmY2S6", "space_group": "C2/m", "property": "relaxed structure and formation energy", "method": {"name": "r²SCAN+rVV10", "program": "our DFT code"}, "notes": ["A learned potential took the relaxation's first steps, and DFT finished it. No distortion of lower symmetry was looked for, except any that an order of spins or orbitals brings, so the crystal may be unstable against one.", "The values with spin–orbit coupling rest on a further run, with no atom moved. All the others leave it out. In our tests on six compounds, our DFT code and VASP differed by 0.01 eV per atom on average in the coupling's effect on the formation energy.", "The hull is built from a list of measured and predicted phases of these elements, in the same method. Most of those were relaxed by a learned potential and then loosely by DFT, which in a few left the potential's cell as it was.", "The density takes Pm's mass number as 145.", "A label such as Tl1 counts that element's sites, in the structure's order.", "Our list of phases has no other structure of this formula, so none was compared.", "Pm is calculated as trivalent, with its 4f electrons held in the core, so their moment and levels are left out. Its PAW file is pslibrary's, regenerated with an added f projector that was set by agreement with VASP.", "Holding 4f in the core leaves false steps in formation energy from one lanthanide to the next. The energy above the hull mostly cancels these steps. A frozen 4f shell overstates the lanthanides' contraction. In our r²SCAN tests against measured cells, insulators' volumes were typically 2% too large with Pr or Nd and 1 to 2% too small with Dy to Tm, against 0.5% too large with Y, La or Lu.", "Promethium has no stable isotope, so this crystal is radioactive.", "The gap in r²SCAN+rVV10 is typically 20 to 30% too narrow, by our tests.", "With spin–orbit coupling a gap in r²SCAN+rVV10 is usually too narrow, so it needn't be nearer the real one than the gap without.", "Its values with spin–orbit coupling are our DFT code's without it, plus the changes that VASP finds in r²SCAN, since our DFT code can't add it with our PAW files that hold 4f electrons in the core."], "values": {"formation_energy_eV_per_atom": -1.721, "energy_above_hull_meV_per_atom": 2, "band_gap_eV": 1.83, "gap_is_direct": false, "least_direct_gap_eV": 2.2, "density_g_per_cm3": 5.95, "volume_Å3_per_atom": 26.25, "magnetic_order_without_4f_moments": "none", "formation_energy_with_spin_orbit_eV_per_atom": -1.688, "band_gap_with_spin_orbit_eV": 1.73, "least_direct_gap_with_spin_orbit_eV": 2.02, "dimensions_of_bonding": 3, "is_polar": false, "nearest_neighbours_Å": {"Y–S": 2.75, "Pm–S": 2.81, "Tl–S": 3.19}, "neighbours": {"Tl1": "6 S (2 at 3.19 and 4 at 3.23 Å) [TlS₆ octahedron, angles 77 to 103°]", "Tl2": "6 S (2 at 3.19 and 4 at 3.23 Å) [TlS₆ octahedron, angles 77 to 104°]", "Pm": "6 S (2 at 2.81 and 4 at 2.82 Å) [PmS₆ octahedron, angles 86 to 94°]", "Y": "6 S at 2.75 Å [YS₆ octahedron, angles 86 to 93°]", "S1": "2 Y at 2.75 Å, 1 Pm at 2.81 Å and 3 Tl (1 at 3.19 and 2 at 3.23 Å)", "S2": "2 Y at 2.75 Å, 1 Pm at 2.82 Å and 3 Tl (1 at 3.19 and 2 at 3.23 Å)"}, "lowest_mixture_of_other_formulas": [{"formula": "TlYS2", "space_group": "R-3m", "share_of_atoms": 0.667, "formation_energy_eV_per_atom": -1.736, "structure_is_from": "the Materials Project"}, {"formula": "TlPmS2", "space_group": "R-3m", "share_of_atoms": 0.333, "formation_energy_eV_per_atom": -1.695, "structure_is_by_analogy": true}], "energy_above_that_mixture_meV_per_atom": 2}, "structure": {"cell": {"a": 6.988, "b": 12.102, "c": 7.804, "beta": 107.36}, "sites": [["Tl", "2a", 0, 0, 0], ["Tl", "4g", 0, 0.3347, 0], ["Pm", "2d", 0, 0.5, 0.5], ["Y", "4h", 0, 0.1668, 0.5], ["S", "4i", 0.2265, 0, 0.7008], ["S", "8j", 0.2378, 0.3297, 0.7027]], "relaxed_in": "r²SCAN+rVV10", "before_relaxation": {"source": "a calculated one from the Alexandria database", "space_group": "C2/m", "cell": {"a": 7.058, "b": 12.222, "c": 7.872, "beta": 107.38}, "sites": [["Tl", "2a", 0, 0, 0], ["Tl", "4g", 0, 0.334, 0], ["Pm", "2d", 0, 0.5, 0.5], ["Y", "4h", 0, 0.1666, 0.5], ["S", "4i", 0.2265, 0, 0.699], ["S", "8j", 0.2366, 0.3301, 0.7003]]}}, "notes_on_the_results": {"notes": ["Through its 6 S, each Tl shares edges with 6 Tl, 2 Pm and 4 Y, and corners with 2 Pm and 4 Y. Through its 6 S, Pm shares edges with 6 Tl and 6 Y, and corners with 6 Tl. Through its 6 S, Y shares edges with 6 Tl, 3 Pm and 3 Y, and corners with 6 Tl.", "The formation energy is relative to hcp Tl, double hcp Pm, hcp Y (ferromagnetic in r²SCAN+rVV10, unlike the real metal; the moments lower that metal by about 40 meV per Y atom) and orthorhombic S₈.", "No moments survive from a start with parallel spins.", "The band gap is indirect, from the zone-boundary point k = (0, 0, 0.5) to a point near k = (0.45, 0.63, −0.49). The least direct gap lies at the zone-boundary point k = (0, 0, 0.5). Here k is in the reciprocal axes of the conventional cell.", "In VASP's r²SCAN, the gap with spin–orbit coupling is 1.78 eV, against 1.89 eV without it. Its band edges weren't searched for again with spin–orbit coupling, so its gap with that may be too wide."], "on_the_method": {"known_error": "On compounds with a large volume per atom in our tests, it missed measured formation enthalpies by 0.06 eV per atom and volumes by 1.7% on average. Its competing phases and elements may have used any of our builds. Put on one zero, their energies agreed within 0.13 meV per atom in nine of ten, but about one magnetic run in fifty ended in another state."}}, "run_times": {"relaxation_and_ground_state": ["The learned potential PET-OMat, first guess at the structure, which DFT may not use (12 atoms): 9 s on 4 vCPUs (Intel Xeon).", "Our DFT code, r²SCAN+rVV10 single point (12 atoms, 30 k-points, spin-polarised): 43 s on 4 vCPUs (Intel Xeon).", "Our DFT code, r²SCAN+rVV10 relaxation, 2 runs (12 atoms): 13 s (30 k-points, 5 steps) and 14 s (135 k-points, 3 steps) on 16 vCPUs (Intel Xeon).", "Our DFT code, r²SCAN+rVV10 single point with band energies, 2 runs (12 atoms, 30 k-points): 6 s (bands at 38 k-points) and 8 s (bands at 77 k-points) on 16 vCPUs (Intel Xeon).", "Our DFT code, r²SCAN+rVV10 single point with band energies (12 atoms, 30 k-points, bands at 17 k-points): 15 s on 4 vCPUs (Intel Xeon)."]}}